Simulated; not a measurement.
{"formula": "Tl2Te3", "space_group": "Cc", "property": "the band gap as a Kohn–Sham gap plus an explicit derivative discontinuity", "method": {"name": "the GLLB-SC potential, starting from the crystal as relaxed in r²SCAN+rVV10", "program": "GPAW 26.7.0", "run_in": "GLLB-SC", "in_general": "Kuisma and colleagues' potential (2010) models exact exchange, and jumps when an electron is added. It runs self-consistently on the ground state's structure, in any antiferromagnetic order, without spin–orbit coupling. Against measured gaps (Tran and Blaha's list, 2017), at measured cells, ours err by 0.35 eV without bias for 29 common s–p semiconductors. They average 0.8 eV too high for 19 wide-gap insulators, and 0.9 too low for four copper(I) compounds. GPAW gives the levels and the discontinuity, and our own scripts find the band edges. Any check in JDFTx uses pseudopotentials from an atomic solver of our own, since it can't read GPAW's files."}, "structure": {"cell": {"a": 12.005, "b": 6.732, "c": 10.298, "beta": 123}, "sites": [["Tl", "4a", 0, 0.0127, 0], ["Tl", "4a", 0.0747, 0.4112, 0.7403], ["Te", "4a", 0.266, 0.2326, 0.5206], ["Te", "4a", 0.2852, 0.3537, 0.1375], ["Te", "4a", 0.3308, 0.0511, 0.8013]], "relaxed_in": "r²SCAN+rVV10", "starting_structure": "a calculated one from the Materials Project"}, "values": {"band_gap_in_GLLB-SC_in_eV": 0.77, "excess_of_the_least_direct_gap_over_the_band_gap_in_GLLB-SC_in_eV": 0.36}, "notes_on_the_results": {"notes": ["Band gap in GLLB-SC, by GPAW, on the structure that r²SCAN+rVV10 gave: 0.77 eV, indirect, from a point near k = (0.42, 0, −0.58) to a point near k = (0, 0.44, 0). The least direct gap is 1.13 eV, at a point near k = (0.15, 0.54, −0.02). Here k is in the reciprocal axes of the conventional cell.", "The Kohn–Sham levels lie 0.53 eV apart, and the derivative discontinuity raises the empty ones by 0.24 eV.", "Band gap in r²SCAN+rVV10 itself, by our DFT code in the ground state: 0.51 eV, indirect, from a point near k = (0.42, 0, −0.56) to a point near k = (0, 0.44, 0)."]}, "run_times": {"this_calculation": ["GPAW, GLLB-SC ground state and band-edge search (10 atoms, 60 k-points): 4.8 min on 16 vCPUs (Intel Xeon)."]}}